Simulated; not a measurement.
{"formula": "K3TlCl4", "space_group": "I4/mmm", "property": "effective masses", "method": {"name": "r²SCAN+rVV10 without spin–orbit coupling or phonons, as the bare bands' conductivity masses, averaged over each edge's carriers at 300 K", "program": "The DFT code and BoltzTraP2 26.3.1", "known_error": "Without spin–orbit coupling, masses in compounds of Tl, Pb, Bi, Po or At can be far off, and in our tests on two lead chalcogenides were about four times the measured ones or more."}, "notes": ["A carrier's mass is the harmonic mean over directions.", "The distance to the next band is the least at one k-point, among the states within 0.1 eV of the edge.", "Spin–orbit coupling on its heavy atoms can change the masses markedly.", "Coordinates of k are in the reciprocal axes of the conventional cell.", "The remaining notes are on the crystal's structure and ground state.", "Without spin–orbit coupling, the gap in r²SCAN+rVV10 of a halide of Tl or Pb is typically about 10% too narrow.", "With spin–orbit coupling a gap in r²SCAN+rVV10 is usually too narrow, so it needn't be nearer the real one than the gap without."], "values": {"electron_mass_mₑ": 0.63, "electron_masses_by_direction_mₑ": {"in the ab plane": 0.45, "along c": 3.0}, "electron_density_of_states_mass_mₑ": 1.2, "effective_density_of_conduction_states_at_300_K_per_cm3": 3.3e+19, "conduction_bottom_at": "zone-boundary point k = (0.5, 0.5, 0)", "distance_to_the_next_conduction_band_eV": 0.0, "hole_mass_mₑ": 0.58, "hole_masses_by_direction_mₑ": {"in the ab plane": 0.39, "along c": 32}, "hole_density_of_states_mass_mₑ": 1.5, "effective_density_of_valence_states_at_300_K_per_cm3": 4.8e+19, "valence_top_at": "zone-boundary point k = (0.5, 0.5, 0.5)", "distance_to_the_next_valence_band_eV": 1.74}, "structure": {"cell": {"a": 6.27, "c": 12.548}, "sites": [["K", "2a", 0, 0, 0], ["K", "4d", 0, 0.5, 0.25], ["Tl", "2b", 0, 0, 0.5], ["Cl", "4c", 0, 0.5, 0], ["Cl", "4e", 0, 0, 0.2455]], "relaxed_in": "r²SCAN+rVV10", "starting_structure": "a guess, made by putting other elements into another crystal's structure, and relaxing or resizing it with learned potentials"}, "ground_state": {"method": "r²SCAN+rVV10", "program": "dft", "energy_above_hull_meV_per_atom": 9, "magnetic_order": "none"}, "run_times": {"this_property": ["r²SCAN+rVV10 single point with band energies (8 atoms, 36 k-points, bands at 27 k-points): 10 s on 4 vCPUs (Intel Xeon).", "r²SCAN+rVV10 single point with band energies, 5 runs (8 atoms, 36 k-points): from 5 s (bands at 256 k-points) to 10 s (bands at 98 k-points) on 16 vCPUs, summing to 37 s.", "BoltzTraP2, band interpolation and Boltzmann transport (8 atoms, 4 bands, 614 irreducible k-points): 12 s on 4 vCPUs (AMD EPYC).", "Together these used 11 vCPU-minutes."]}}